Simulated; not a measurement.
{"formula": "Ag5Au5Sn2", "space_group": "C2/m", "property": "orbital make-up of the electronic states", "method": {"name": "r²SCAN, with Löwdin's projections of the states", "program": "our DFT code", "known_error": "In our tests on 61 crystals, our DFT code and VASP agreed within 0.05 eV on a centre and 1 point on a share nine times in ten, but another choice of orbitals often changes a share by 10 to 60% of itself, and typically moves a centre by 0.1 eV, or by 0.3 for an early metal's d and 0.7 for a metal's p."}, "notes": ["Our DFT code projects the states on free atoms' orbitals, made orthogonal by Löwdin's method, and our own script averages over energy, so counts and shares are approximate.", "A shell's centre is the mean energy of the middle 80% of its filled states, over all its element's atoms, and its marks are the means around their 10% and 90% points. Its count includes its share of the bonds, so a formally empty shell has one too.", "Energies are from the Fermi level, and states are counted down to −12 eV, or −17 for Sn 5s and Sn 5p. A shell may have gaps between its marks, so its centre is a mean and needn't be a level. Weight in a distant band can pull a mark far out, and the centre too.", "Densities of states are of both spins, and are converged to about 5%, except beside narrow peaks and in dips. Those at the Fermi level are averaged over about 0.1 eV, so beside a steep edge they take in its tail.", "These states are calculated without spin–orbit coupling, which would split Au 5d and Sn 5p."], "caution": "Some of these results are doubtful; see the notes after them.", "structure": {"cell": {"a": 12.888, "b": 4.119, "c": 9.392, "beta": 117.86}, "sites": [["Ag", "2a", 0, 0, 0], ["Ag", "4i", 0.172, 0, 0.5051], ["Ag", "4i", 0.2443, 0, 0.2549], ["Au", "2d", 0, 0.5, 0.5], ["Au", "4i", 0.333, 0, 0.9882], ["Au", "4i", 0.4183, 0, 0.7452], ["Sn", "4i", 0.0866, 0, 0.7583]], "relaxed_in": "r²SCAN", "starting_structure": "a calculated one from the Alexandria database"}, "values": {"filled_shells": {"Ag 4d": {"electrons_per_atom": 9.9, "centre_eV": -4.81, "lower_mark_eV": -6.2, "upper_mark_eV": -3.3}, "Au 5d": {"electrons_per_atom": 9.7, "centre_eV": -4.62, "lower_mark_eV": -6.2, "upper_mark_eV": -3.0}, "Sn 5s": {"electrons_per_atom": 1.7, "centre_eV": -7.41, "lower_mark_eV": -10.0, "upper_mark_eV": -1.5}, "Sn 5p": {"electrons_per_atom": 3.0, "centre_eV": -3.92, "lower_mark_eV": -7.0, "upper_mark_eV": -0.5}}, "states_at_the_fermi_level_per_eV_per_atom": 0.29, "mean_states_per_eV_per_atom_in_ranges_from_the_fermi_level": {"−1.5 to 0 eV": 0.3, "−0.3 to 0 eV": 0.29, "0 to 0.3 eV": 0.29, "0 to 1.5 eV": 0.27}, "shares_at_the_fermi_level_percent": {"Sn 5p": 32, "Au 5d": 11, "Ag 4d": 7, "Sn 5s": 5, "the rest": 45}, "states_at_the_fermi_level_per_eV_per_atom_of_its_element": {"Ag 4d": 0.047, "Au 5d": 0.079, "Sn 5s": 0.086, "Sn 5p": 0.55}}, "ground_state": {"method": "r²SCAN", "program": "our DFT code", "energy_above_hull_meV_per_atom": 52, "magnetic_order": "none"}, "notes_on_the_results": {"notes": ["Within 1.5 eV of the Fermi level the density of states, per eV and atom and averaged over about 0.1 eV, is highest (0.32) at −0.85 eV. Within 1.5 eV of the Fermi level it is lowest (0.25) at +1.40 eV.", "The rest of the states lies in shells that aren't named, such as most elements' outer s, or in no orbital, as between the atoms. At the Fermi level it is so large that the named shells are a poor description. Most metals' empty p shells aren't projected on, so their neighbours' counts and shares take in part of that weight."]}, "run_times": {"this_property": ["Our DFT code, r²SCAN single point with density of states (12 atoms, 10×10×10 k-mesh, 18×18×18 k-mesh for the density of states): 2.3 min on 16 vCPUs (AMD EPYC)."]}}